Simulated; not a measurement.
{"formula": "Cs5AcO4", "space_group": "C2/m", "property": "refractive index and optical absorption", "method": {"name": "r²SCAN+rVV10 by independent particles, moved to HSE06's gap, without excitons, local fields, phonons or spin–orbit coupling", "program": "dft", "known_error": "In our tests on 54 crystals with direct gaps over 1.2 eV, it missed the refractive index measured below the gap by 3% on average, while Abbe numbers were about a quarter too high, and absorption near the edge was often only half the measured."}, "notes": ["The onsets share the error of HSE06's gap. In our tests on 150 semiconductors to which it gave 1 to 4 eV, HSE06 missed the measured gap by 0.3 eV on average, and was up to about 1 eV too narrow in ionic ones.", "The remaining notes are on the crystal's structure and ground state.", "The gap in r²SCAN+rVV10 is typically 20 to 30% too narrow, by our tests.", "With spin–orbit coupling a gap in r²SCAN+rVV10 is usually too narrow, so it needn't be nearer the real one than the gap without."], "caution": "Some of these results are doubtful; see the notes after them.", "values": {"refractive_index_at_long_wavelengths": 1.97, "electronic_permittivity": 3.89, "refractive_index_at_589_nm": 2.07, "refractive_index_at_589_nm_by_polarisation": {"nearly perpendicular to the bc plane": 1.98, "along b": 2.11, "at 6° from c": 2.12}, "birefringence_at_long_wavelengths": 0.102, "birefringence_at_589_nm": 0.139, "abbe_number": null, "onset_of_direct_absorption_at_1_per_μm_eV": 3.01, "onset_above_band_gap_eV": 0.77, "onset_of_direct_absorption_at_10_per_μm_eV": 3.48, "direct_absorption_at_589_nm_per_μm": 0, "efficiency_of_an_ideal_solar_cell_0.5_μm_thick_by_direct_absorption_percent": 4.0}, "structure": {"cell": {"a": 18.112, "b": 3.939, "c": 8.014, "beta": 103.45}, "sites": [["Cs", "2a", 0, 0, 0], ["Cs", "4i", 0.3348, 0, 0.6573], ["Cs", "4i", 0.3374, 0, 0.1818], ["Ac", "2c", 0, 0, 0.5], ["O", "4i", 0.1446, 0, 0.5727], ["O", "4i", 0.4955, 0, 0.2884]], "relaxed_in": "r²SCAN+rVV10", "starting_structure": "a calculated one from the Alexandria database"}, "ground_state": {"method": "r²SCAN+rVV10", "program": "dft", "energy_above_hull_meV_per_atom": 17, "magnetic_order": "none"}, "notes_on_the_results": {"notes": ["Every transition is moved up by 0.77 eV, which makes the least direct gap 2.50 eV, as in HSE06. The band gap in HSE06 is 2.23 eV, and without phonons nothing is absorbed between the two.", "The transition across r²SCAN+rVV10's least direct gap, at Γ, is forbidden or nearly so: its Kane energy 2|p|²/m is under 0.01 eV. The first transition at that point whose mean Kane energy is 1 eV or more lies 0.52 eV higher.", "Direct absorption that is under 1 per μm, but can still matter in a thick piece, begins at the least direct gap of 2.50 eV.", "Some polarisation reaches 1 per μm at 2.87 eV, and at 3.15 eV all of them do, a spread of 0.28 eV. The first polarisation lies perpendicular to the bc plane and the last at 4° from c, 88° apart.", "Up to 10 eV, the mean ε₂, smoothed by 0.1 eV, has peaks of 4.2 at 3.7 eV, 3.6 at 4.5 eV and 3.2 at 8.3 eV.", "The mean index rises by 0.1023 from 656 to 486 nm, for an Abbe number of 10.5, which doesn't count, since the crystal absorbs at or near those wavelengths.", "Sunlight (AM1.5G) offers 10.1 mA/cm² above the band gap of 2.23 eV, of which a film 500 nm thick on a mirror, with no reflection at its front, absorbs 2.3 by direct transitions. With only the radiative loss of a perfect absorber with that gap, a film's efficiency would be 4.0%.", "Spin–orbit coupling, which is left out, narrows the least direct gap by 0.14 eV, and may move the onsets by as much."]}, "run_times": {"this_property": ["HSE06 single point with band energies (10 atoms, 80 k-points, bands at 4 k-points): 36 s on 16 vCPUs (Intel Xeon).", "r²SCAN+rVV10 single point with independent-particle optics, 2 runs (10 atoms, 80 k-points): 69 s (1 k-point for the optics, 31 empty bands) and 14 min (62 empty bands, k·p interpolation between the k-points) on 4 vCPUs (Intel Xeon).", "Together these used 71 vCPU-minutes."]}}